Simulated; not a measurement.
{"formula": "Hf5B6", "space_group": "Cmmm", "property": "orbital make-up of the electronic states", "method": {"name": "r²SCAN, with Löwdin's projections of the states", "program": "our DFT code", "known_error": "In our tests on 61 crystals, our DFT code and VASP agreed within 0.05 eV on a centre and 1 point on a share nine times in ten, but another choice of orbitals often changes a share by 10 to 60% of itself, and typically moves a centre by 0.1 eV, or by 0.3 for an early metal's d and 0.7 for a metal's p."}, "notes": ["Our DFT code projects the states on free atoms' orbitals, made orthogonal by Löwdin's method, and our own script averages over energy, so counts and shares are approximate.", "A shell's centre is the mean energy of the middle 80% of its filled states, over all its element's atoms, and its marks are the means around their 10% and 90% points. Its count includes its share of the bonds, so a formally empty shell has one too.", "Energies are from the Fermi level, and states are counted down to −17 eV. A shell may have gaps between its marks, so its centre is a mean and needn't be a level. Weight in a distant band can pull a mark far out, and the centre too.", "Densities of states are of both spins, and are converged to about 5%, except beside narrow peaks and in dips. Those at the Fermi level are averaged over about 0.1 eV, so beside a steep edge they take in its tail.", "The rest of the states lies in shells that aren't named, such as most elements' outer s, or in no orbital, as between the atoms. Most metals' empty p shells aren't projected on, so their neighbours' counts and shares take in part of that weight.", "These states are calculated without spin–orbit coupling, which would split Hf 5d."], "values": {"filled_shells": {"Hf 5d": {"electrons_per_atom": 3.0, "centre_eV": -2.5, "lower_mark_eV": -7.4, "upper_mark_eV": -0.3}, "B 2p": {"electrons_per_atom": 2.5, "centre_eV": -3.77, "lower_mark_eV": -8.2, "upper_mark_eV": -1.4}}, "states_at_the_fermi_level_per_eV_per_atom": 0.31, "mean_states_per_eV_per_atom_in_ranges_from_the_fermi_level": {"−1.5 to 0 eV": 0.44, "−0.3 to 0 eV": 0.55, "0 to 0.3 eV": 0.29, "0 to 1.5 eV": 0.22}, "shares_at_the_fermi_level_percent": {"Hf 5d": 81, "B 2p": 14, "the rest": 5}, "states_at_the_fermi_level_per_eV_per_atom_of_its_element": {"Hf 5d": 0.55, "B 2p": 0.08}}, "structure": {"cell": {"a": 3.194, "b": 23.787, "c": 3.496}, "sites": [["Hf", "2a", 0, 0, 0], ["Hf", "4i", 0, 0.3874, 0], ["Hf", "4j", 0, 0.1949, 0.5], ["B", "4i", 0, 0.2712, 0], ["B", "4j", 0, 0.0788, 0.5], ["B", "4j", 0, 0.4616, 0.5]], "relaxed_in": "r²SCAN", "starting_structure": "a calculated one, made by putting other elements into a structure from the Materials Project or the Crystallography Open Database and relaxing it with the learned potential PET-OMat"}, "ground_state": {"method": "r²SCAN", "program": "our DFT code", "energy_above_hull_meV_per_atom": 17, "magnetic_order": "none"}, "notes_on_the_results": {"notes": ["Within 1.5 eV of the Fermi level the density of states, per eV and atom and averaged over about 0.1 eV, is highest (0.71) at −0.25 eV. It stays above half of that from −0.93 to −0.08 eV. Within 1.5 eV of the Fermi level it is lowest (0.16) at the upper end of that range."]}, "run_times": {"this_property": ["Our DFT code, r²SCAN single point with density of states (11 atoms, 1,210 k-points, 8,379-point k-mesh for the density of states): 71 s on 16 vCPUs (AMD EPYC)."]}}